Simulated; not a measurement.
{"formula": "KV3O8", "space_group": "P2_1/m", "property": "band gap", "method": {"name": "HSE06, without phonons or spin–orbit coupling, but for the values that name the coupling", "program": "dft", "known_error": "In our tests on 25 oxides of early transition metals to which it gave 2 to 4 eV, HSE06 missed the measured gap, mostly an edge of absorption, by 0.4 eV on average, and was usually too wide."}, "notes": ["Coordinates of k are in the reciprocal axes of the conventional cell."], "structure": {"cell": {"a": 5.001, "b": 8.396, "c": 7.702, "beta": 98.37}, "sites": [["K", "2e", 0.0387, 0.25, 0.4395], ["V", "2e", 0.0735, 0.25, 0.9268], ["V", "4f", 0.4463, 0.5543, 0.1879], ["O", "2e", 0.4068, 0.25, 0.739], ["O", "2e", 0.8901, 0.25, 0.0789], ["O", "4f", 0.1226, 0.6003, 0.2319], ["O", "4f", 0.3179, 0.0877, 0.9942], ["O", "4f", 0.4205, 0.5652, 0.6638]], "relaxed_in": "r²SCAN", "starting_structure": "a calculated one from the Materials Project"}, "values": {"band_gap_eV": 3.46, "gap_type": "indirect", "valence_top_at": "Γ", "conduction_bottom_at": "zone-boundary point k = (0.5, 0, −0.5)", "least_direct_gap_eV": 3.62, "least_direct_gap_at": "zone-boundary point k = (0.5, 0, −0.5)", "band_gap_with_spin_orbit_eV": 3.46}, "measured": ["Measured: band gap 1.91 eV (powder, diffuse reflectance).", "Measured: smallest direct gap 2.23 eV (powder, diffuse reflectance)."], "ground_state": {"method": "r²SCAN", "program": "dft", "energy_above_hull_meV_per_atom": 0, "band_gap_eV": 2.31, "magnetic_order": "none"}, "notes_on_the_results": {"notes": ["Spin–orbit coupling doesn't change the gap in r²SCAN on this structure, and so is taken not to change HSE06's."]}, "run_times": {"this_property": ["HSE06 single point with band energies (24 atoms, 36 k-points, bands at 7 k-points): 52 s on 16 vCPUs (AMD EPYC).", "r²SCAN+SOC single point with band energies (24 atoms, 36 k-points, with a search for the band edges over many further k-points): 22 s on 16 vCPUs (AMD EPYC).", "Together these used 20 vCPU-minutes.", "Of these, the runs added for a study of the band edges with spin–orbit coupling (methods run: r²SCAN+SOC) used 5.9 vCPU-minutes.", "A calculation may also rest on runs that weren't added for it."]}}